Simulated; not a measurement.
{"formula": "Al8SbAs7", "space_group": "F-43m", "property": "a dopant's or impurity's charge states, levels and formation energy", "of": {"defect": "Te on Sb's site"}, "series": ["Guests on Sb's site in Al8SbAs7 (F-43m)", "Te on Sb's site in different crystals"], "results": {"r²SCAN": {"method": {"name": "r²SCAN supercell at one k-point, searched from several starting structures in PBEsol, corrected for its size, and set against HSE06's band edges, with the energies of the states that are stable or nearly so from a larger supercell of 128 atoms at four k-points", "program": "VASP 6.6.1 for the supercells and the alignment of the band edges, and our DFT code for the host's permittivities, gap in HSE06 and competing phases, with our own scripts for the search, the relaxations and the size correction", "known_error": "As it's run here, 16 levels of single donors were 0.12 eV from measured ones on average, or 39% of their mean depth. It gave no value for 4 more, which may be the harder ones. The tests of the method as it's run here weren't blind: the calculation, and our rules for which values count, were refined after results on those cases had been seen, though nothing was fitted to them. With earlier builds and no larger supercell, a blind test missed our pass mark on 20 donors, whose depths were 0.15 eV from measured ones on average (75% of the mean depth). Formation energies were checked only for 8 interstitial 3d metals in Si, and were 0.43 eV (16%) from measured ones on average, and mostly too low.", "formation_energies": "They are VASP's, all raised by 0.02 eV, which is our DFT code's difference from it on single points at a charge of +1, each with its own elements. That is because VASP's PAW files here are lighter."}, "values": {"host_band_gap_in_HSE06_eV": 1.65, "stable_charges": [1, 0], "transition_levels": [{"charges": "+1/0", "rests_on": "a hydrogen-like model with r²SCAN's band mass", "above_valence_band_eV": 1.62, "below_conduction_band_eV": 0.03, "kind": "shallow donor"}], "formation_energy_with_fermi_level_at_valence_band_top_eV": {"+1": -1.02, "0": 0.6, "-1": 2.76}, "formation_energy_with_fermi_level_in_mid_gap_eV": -0.19, "growth_for_these_energies": {"favours_the_defect": "most", "chemical_potentials_from_elements_at_0_K_eV": {"Te": -0.92, "Sb": -0.52}, "in_equilibrium_with": ["the phases into which the crystal would decompose, in its place", "solid AlSb from the Materials Project", "solid AlTe (structure by analogy)"]}}, "bader_charges": {"method": "Bader's partition of r²SCAN's density in our DFT code, on VASP's structures and spins, in units of e. They are usually much smaller than formal charges.", "by_the_cell's_charge": {"+1": {"guest": -1.51, "atom_that_it_replaces": -1.97, "nearest_neighbours": [{"element": "Al", "count": 4, "mean_charge": 2.09, "in_the_perfect_crystal": 2.07}]}}}, "second_code": {"method": "Our DFT code repeated the stable states in r²SCAN as single points on VASP's structures and spins, with its own PAW files and its own energies of the elements. It then searched each for a lower electronic state, with the spin free and the atoms held. The structures, the band edges, any change in a larger supercell and any hydrogen-like estimate are taken from the first calculation, so those aren't checked.", "formation_energy_from_the_elements_in_mid_gap": {"VASP_eV": -0.61, "dft_eV": -0.59, "difference_as_percent": 3.4}, "search_by_charge": {"+1": "It found no state more than 0.05 eV lower."}}}, "HSE06": {"method": {"name": "HSE06 supercell at one k-point, with the atoms relaxed from where r²SCAN left them after a search in PBEsol, and corrected for its size, with r²SCAN's changes of energy in a larger supercell of 128 atoms at four k-points", "program": "Our DFT code, after the semilocal runs in VASP 6.6.1, with our own scripts for the search, the relaxations and the size correction", "known_error": "As it's run here, 19 levels of single donors were 0.10 eV from measured ones on average, or 32% of their mean depth. It gave no value for 1 more, which may be the harder ones. The tests of the method as it's run here weren't blind: the calculation, and our rules for which values count, were refined after results on those cases had been seen, though nothing was fitted to them. With an earlier build of VASP, no larger supercell and the atoms held, a blind test missed our pass mark on 20 donors, whose depths were 0.13 eV from measured ones on average (59% of the mean depth)."}, "values": {"host_band_gap_eV": 1.66, "stable_charges": [1, 0], "transition_levels": [{"charges": "+1/0", "rests_on": "a hydrogen-like model with r²SCAN's band mass", "above_valence_band_eV": 1.63, "below_conduction_band_eV": 0.03, "kind": "shallow donor"}]}}, "DD-RSH-CAM": {"method": {"name": "DD-RSH-CAM supercell at one k-point, with the atoms relaxed from where r²SCAN left them after a search in PBEsol, and corrected for its size, with r²SCAN's changes of energy in a larger supercell of 128 atoms at four k-points", "program": "Our DFT code, after the semilocal runs in VASP 6.6.1, with our own scripts for the search, the relaxations and the size correction", "known_error": "As it's run here, 20 levels of single donors were 0.15 eV from measured ones on average, or 50% of their mean depth, and mostly too deep. The tests of the method as it's run here weren't blind: the calculation, and our rules for which values count, were refined after results on those cases had been seen, though nothing was fitted to them. With an earlier build of VASP, no larger supercell and the atoms held, a blind test missed our pass mark on 17 donors, whose depths were 0.19 eV from measured ones on average (79% of the mean depth)."}, "values": {"host_band_gap_eV": 1.78, "stable_charges": [1, 0], "transition_levels": [{"charges": "+1/0", "rests_on": "a hydrogen-like model with r²SCAN's band mass", "above_valence_band_eV": 1.75, "below_conduction_band_eV": 0.03, "kind": "shallow donor"}]}}}, "agreement": "The functionals r²SCAN, HSE06 and DD-RSH-CAM agree that this defect can turn positive (a donor level), and that it is stable at a charge of +1 and 0. A level counts here however deep it is, and needn't dope the crystal. The one level that can be compared is (+1/0): r²SCAN, HSE06 and DD-RSH-CAM make it shallow by the same hydrogen-like model, and differ by under 1% of the gap. These results aren't independent: the hybrids start from r²SCAN's structures and spins, or from each other's, and try no other charge, and r²SCAN takes HSE06's band edges.", "formation_energy_from_the_elements_in_mid_gap": {"about": "The guest comes from its element at 0 K, and any atom that it replaces returns to its own, so no compound limits their chemical potentials. The Fermi level is in the middle of HSE06's gap, and each method has its own lowest charge there. The elements have r²SCAN's structures and magnetic orders in each method, but for weak moments and moves worth under 0.05 eV, and any change that r²SCAN found in a larger supercell is added in each. Unless it's noted otherwise, the r²SCAN and rev-vdW-DF2 values are VASP's, shifted by our DFT code's difference from it on single points in r²SCAN. The HSE06 value comes from the same code and supercells as its levels, with no dispersion forces. The rev-vdW-DF2 value comes from single points in VASP on r²SCAN's structures and spins, at each charge within 0.5 eV of the lowest in r²SCAN. HSE06's and rev-vdW-DF2's formation energies haven't been checked against measurements.", "r²SCAN": {"program": "VASP, shifted towards our DFT code", "charge": 1, "energy_eV": -0.59}, "HSE06": {"program": "our DFT code", "charge": 1, "energy_eV": -0.58, "by_charge_with_fermi_level_at_valence_band_top_eV": {"+1": -1.42}}, "rev-vdW-DF2": {"program": "VASP, shifted towards our DFT code", "charge": 1, "energy_eV": -0.56}, "agreement": {"on_the_sign": "they agree", "spread_eV": 0.03, "spread_as_percent_of_the_mean_size": 5}}, "explaining_quantities": {"about": "These are for the first supercell, and the charges that came out stable, except those whose energy is only an estimate. Each functional relaxes from the last one's structure, and stops once it's predicted to gain under 8 meV more (16 in r²SCAN, after its first step), so distances may be a few hundredths of an Å off its own minimum, or still the last one's. One k-point can split bonds that should be equal, by as much as 6% for a soft centre in a narrow gap, and so a splitting of that size doesn't show a real distortion. A guest's move off its site may be false too. Orbitals are Kohn–Sham ones at the supercell's one k-point, which misses the band edges, and count from that functional's own valence-band top with no correction for the cell's charge, so they aren't transition levels. The nearest atoms needn't all be bonded.", "host_band_edges_on_r²SCAN's_structure_with_the_mean_potentials_aligned": {"r²SCAN": {"valence_band_top_eV": 0.0, "conduction_band_bottom_eV": 1.37}, "HSE06": {"valence_band_top_eV": -0.25, "conduction_band_bottom_eV": 1.4}}, "host_static_permittivity_in_r²SCAN_principal_values": [10.5, 10.5, 10.5], "r²SCAN": {"moments_and_shares": "within VASP's atomic spheres", "nearest_atoms_of_the_replaced_atom_Å": {"Al": [2.59, 2.59, 2.59, 2.59]}, "by_charge": {"+1": {"no_atom_moved_in_this_functional": true, "nearest_atoms_Å": {"Al": [2.67, 2.67, 2.67, 2.67]}, "guest_off_its_site_Å": 0.01, "largest_move_of_a_host_atom_Å": 0.08, "the_cell's_moment_μB": 0, "highest_filled_orbital": {"eV": -0.24, "percent_on_the_guest": 2}, "lowest_empty_orbital": {"eV": 1.74, "percent_on_the_guest": 2}}}}, "HSE06": {"moments_and_shares": "Hirshfeld's and Voronoi's, in our DFT code", "nearest_atoms_of_the_replaced_atom_Å": {"Al": [2.58, 2.58, 2.58, 2.58]}, "by_charge": {"+1": {"nearest_atoms_Å": {"Al": [2.67, 2.67, 2.67, 2.67]}, "guest_off_its_site_Å": 0.01, "largest_move_of_a_host_atom_Å": 0.09, "the_cell's_moment_μB": 0, "highest_filled_orbital": {"eV": -0.26, "percent_on_the_guest": 1}, "lowest_empty_orbital": {"eV": 2.03, "percent_on_the_guest": 1}}}}, "DD-RSH-CAM": {"moments_and_shares": "Hirshfeld's and Voronoi's, in our DFT code", "nearest_atoms_of_the_replaced_atom_Å": {"Al": [2.58, 2.58, 2.58, 2.58]}, "by_charge": {"+1": {"nearest_atoms_Å": {"Al": [2.66, 2.66, 2.66, 2.66]}, "guest_off_its_site_Å": 0.01, "largest_move_of_a_host_atom_Å": 0.09, "the_cell's_moment_μB": 0, "highest_filled_orbital": {"eV": -0.27, "percent_on_the_guest": 1}, "lowest_empty_orbital": {"eV": 2.15, "percent_on_the_guest": 1}}}}}, "structure": {"host": {"relaxed_in": "r²SCAN", "relaxed_by": "our DFT code", "cell": {"a": 11.485}, "sites": [["Al", "16e", 0.13, 0.13, 0.13], ["Al", "16e", 0.6246, 0.6246, 0.6246], ["Sb", "4a", 0, 0, 0], ["As", "4b", 0.5, 0.5, 0.5], ["As", "24g", 0.5005, 0.25, 0.25]], "starting_structure": "an ordered model of a disordered alloy, made by putting other elements into a structure from the Materials Project or the Crystallography Open Database and relaxing it with the learned potential PET-OMat"}, "defect_in_r²SCAN": {"supercell_vectors_Å": [[0.0, 11.485, 0.0], [-11.485, 0.0, 0.0], [0.0, 0.0, 11.485]], "the_16_nearest_atoms_from_the_guest_by_charge_Å": {"+1": [["Al", -1.54, -1.54, 1.54], ["Al", 1.54, -1.53, -1.55], ["Al", -1.53, 1.55, -1.55], ["Al", 1.54, 1.55, 1.53], ["As", 2.87, -0.01, 2.86], ["As", 2.87, -2.86, 0.01], ["As", 0.02, -2.87, 2.87], ["As", -2.86, -0.01, -2.87], ["As", -0.01, 2.87, 2.86], ["As", -0.01, -2.86, -2.87], ["As", -2.86, 2.87, 0.01], ["As", -2.87, 0.02, 2.87], ["As", -2.87, -2.87, -0.02], ["As", 2.88, 0.03, -2.88], ["As", 2.88, 2.88, -0.03], ["As", 0.03, 2.88, -2.88]]}}}, "notes": {"on all the methods": ["Charges from +1 to −1 were calculated, in a supercell of 64 atoms whose images lie 11.5 Å apart. There, at one mean-value k-point, away from Γ, VASP relaxed 16 defect structures with PBEsol, and then, with r²SCAN, the best at each charge that the defect held. A relaxation stops, often at its first step in the second functional, once it is predicted to gain under 4 meV more in the first or 8 meV in the second (16 after its first step), and that gain is counted. One that runs out of steps may have up to 50 meV left. The size correction (after Kumagai and Oba) uses a static permittivity of 10.5. Of the structures in PBEsol, 4 began from random distortions, at a charge of +1. Where PBEsol left other forms near the best there, the lowest few were relaxed in r²SCAN too. Last, two in PBEsol began from the best structure of a nearby charge. That stage found no clearly lower state that is counted.", "At a charge of −1 the extra electrons spread widely from each of the search's usual starting structures that settled in PBEsol, whose conduction band lies too low. So three distorted starting structures were relaxed again at a k-point where that band lies 0.57 eV higher. The lowest structure that kept those electrons localised was relaxed in r²SCAN at the usual k-point, and kept them there too.", "Only the nearest neighbours are listed, so longer bonds may be left out.", "Every value leaves out spin–orbit coupling, which in r²SCAN narrows the host's gap by 0.13 eV (9%).", "The host was relaxed with its symmetry kept. On a coarser k-mesh that both codes took, VASP's gap with the supercell's PAW files differs from our DFT code's in HSE06 by +0.020 eV (+1.2%), and in DD-RSH-CAM by +0.085 eV (+4.8%). The conduction-band bottom is set by our DFT code's gap, so depths below it from VASP's cells would change by as much against VASP's own.", "DD-RSH-CAM's share of exact exchange comes from the electronic permittivity in r²SCAN, and wasn't made self-consistent. Fitted to the screening in the random-phase approximation on r²SCAN's bands, its inverse range is 1.18 Å⁻¹.", "The search can still miss a lower structure. In 91 settled defects of a random sample, twelve further random starting structures at each charge that they held lowered the least energy at some Fermi level by over 0.1 eV in 11, in r²SCAN's first supercell. The median of those falls was 0.4 eV (17% of the gap), and the largest 1.9 eV. Counting unstable charges too, 27 of 424 states fell by over 0.1 eV. This record's values include no such further random structures.", "To scale any error here, 0.1 eV is 6% of this crystal's gap in HSE06. The tests and other runs of ours that the methods' notes cite mostly used earlier builds of the programs."], "on r²SCAN": ["Aligned by the mean electrostatic potential, HSE06's valence-band top lies 0.25 eV below r²SCAN's, and its conduction-band bottom 0.03 eV above r²SCAN's, whose gap is 1.37 eV with the supercell's settings. Unless it is said below, a deep level stays put while those edges move, so its depth changes by that edge's shift.", "With r²SCAN, VASP also relaxed the states that are stable or nearly so in a larger supercell, of 128 atoms whose images lie 16.2 Å apart, and corrected them likewise. That changed their energies by +0.02 eV at +1. In that cell they and the perfect crystal were last relaxed with four k-points in place of one, which by itself changed their energies by up to 0.01 eV. The results include those changes, while the structures are the first cell's. Any other charge takes the change of the nearest one that was repeated. Counting from the valence-band top, the first cell alone gave (+1/0) shallow, about 0.034 eV from the conduction-band bottom by a hydrogen-like model.", "The level (+1/0) is shallow: no deeper state of its electron was found by a search that began in PBEsol, and a hydrogen-like model with a calculated band mass of 0.28 free-electron masses binds it by roughly 0.034 eV. No negative state was found to be stable in the gap (though the crossing (+1/−1) lies only 0.23 eV inside the conduction band).", "At a charge of +1, it has 4 Al at 2.67 Å, where Sb had 4 Al at 2.59 Å.", "At a charge of −1 it or the atoms near it can rearrange, but the best such structure that was found misses being stable by 0.50 eV where it comes nearest: it has 3 Al at 2.63 Å, where Sb had 4 Al at 2.59 Å (of which 1 Al is now 3.51 Å away), and one Al atom has moved 1.0 Å away from the defect's site.", "These energies put the crystal 20 meV per atom above its competing phases of other formulas, which is within the functional's error, so it is taken as level with them, which narrows the chemical potentials' range or fixes them.", "With the Fermi level less than 1.02 eV above the valence-band top its energy is below zero, so it would form until it had pushed the Fermi level back.", "The chemical potentials rest on energies at 0 K in r²SCAN, by our DFT code, of the elements, the host and any competing phases, each relaxed within its symmetry and searched for lower magnetic states in small cells. Those phases were picked from lists of known and predicted crystals by earlier calculations and learned potentials' estimates, so one may have been missed. Unmeasured cells that seem to be only the host with a little of the guest weren't counted.", "The formation energy depends only on the difference between the two chemical potentials, and other pairs may give the same.", "The potentials depend on a compound of which our lists have no measured structure. If it isn't really so stable, the defect would usually cost less."], "on HSE06": ["Our DFT code then relaxed the perfect cell and three of the defect's structures in HSE06, on the same lattice. The perfect cell's atoms moved by up to 0.01 Å, which gained 0.00 eV, and the defect's structures were given the same moves beforehand. The valence-band top and the gap of 1.66 eV are HSE06's by our DFT code for the crystal's own cell, whose atoms were relaxed likewise, but on a k-mesh and with its symmetry kept. That widened the gap by 0.01 eV.", "At each structure's end our DFT code searched for a lower electronic state, with the net spin free. The atoms were held in that search, so it can miss a state that is lower only once they have moved. For the states that count it found none more than 0.03 eV lower.", "With r²SCAN, VASP also relaxed the states that are stable or nearly so in a larger supercell, of 128 atoms whose images lie 16.2 Å apart, and corrected them likewise. That changed their energies by +0.02 eV at +1. In that cell they and the perfect crystal were last relaxed with four k-points in place of one, which by itself changed their energies by up to 0.01 eV. HSE06 wasn't run in that cell, and its energies at those charges are given the same changes. Any other charge takes the change of the nearest one that was repeated.", "As the Fermi level rises through the gap, the defect's charge goes from +1 to 0. (+1/0) is shallow: no deeper state of its electron was found, and a hydrogen-like model with a calculated band mass of 0.28 free-electron masses binds it by roughly 0.034 eV. No negative state was found to be stable in the gap (though the crossing (+1/−1) lies only 0.21 eV inside the conduction band).", "Counting from the valence-band top, the study from r²SCAN's energies, in HSE06's gap of 1.65 eV on r²SCAN's structure, has (+1/0) shallow, about 0.034 eV from the conduction-band bottom by a hydrogen-like model.", "At a charge of +1, it has 4 Al at 2.67 Å, where Sb had 4 Al at 2.58 Å.", "At a charge of −1 it can rearrange, but the best such structure that was found misses being stable by 0.46 eV where it comes nearest: it has 3 Al at 2.63 Å, where Sb had 4 Al at 2.58 Å (of which 1 Al is now 3.44 Å away), and one Al atom has moved 1.0 Å away from the defect's site.", "In HSE06 some of the charge is in a band at a charge of 0, so that state is left out.", "The defect's own relaxation in HSE06 gained 0.00 eV at +1 and 0.02 eV at −1.", "These further numbers aren't settled. A state at a charge of 0 isn't counted, since some of the charge is in a band. If it is counted, then by HSE06's own states, at +1, 0 and −1, (+1/0) lies 0.11 eV inside the conduction band. The energy of so spread an electron depends on the cell. At its one k-point, the perfect crystal's lowest empty level lies 0.49 eV above the conduction-band bottom, and the electron gains up to 0.09 eV by exchange with itself.", "A shallow level's depth isn't the hybrid's own, since the model takes the mass and permittivity that the study in r²SCAN used."], "on DD-RSH-CAM": ["Our DFT code then relaxed the perfect cell and three of the defect's structures in DD-RSH-CAM, on the same lattice. The perfect cell's atoms moved by up to 0.01 Å, which gained 0.00 eV, and the defect's structures were given the same moves beforehand. The valence-band top and the gap of 1.78 eV are DD-RSH-CAM's by our DFT code for the crystal's own cell, whose atoms were relaxed likewise, but on a k-mesh and with its symmetry kept. That hardly changed the gap. DD-RSH-CAM's share of exact exchange falls from 100% at short range to 12% at long range, which is the inverse of the crystal's electronic permittivity, and is half way between at 0.4 Å.", "At each structure's end our DFT code searched for a lower electronic state, with the net spin free. The atoms were held in that search, so it can miss a state that is lower only once they have moved. For the states that count it found none more than 0.03 eV lower.", "With r²SCAN, VASP also relaxed the states that are stable or nearly so in a larger supercell, of 128 atoms whose images lie 16.2 Å apart, and corrected them likewise. That changed their energies by +0.02 eV at +1. In that cell they and the perfect crystal were last relaxed with four k-points in place of one, which by itself changed their energies by up to 0.01 eV. DD-RSH-CAM wasn't run in that cell, and its energies at those charges are given the same changes. Any other charge takes the change of the nearest one that was repeated.", "As the Fermi level rises through the gap, the defect's charge goes from +1 to 0. (+1/0) is shallow: no deeper state of its electron was found, and a hydrogen-like model with a calculated band mass of 0.28 free-electron masses binds it by roughly 0.034 eV. No negative state was found to be stable in the gap (though the crossing (+1/−1) lies only 0.14 eV inside the conduction band).", "Counting from the valence-band top, the study from r²SCAN's energies, in HSE06's gap of 1.7 eV, has (+1/0) shallow, about 0.034 eV from the conduction-band bottom by a hydrogen-like model.", "At a charge of +1, it has 4 Al at 2.66 Å, where Sb had 4 Al at 2.58 Å.", "At a charge of −1 it can rearrange, but the best such structure that was found misses being stable by 0.32 eV where it comes nearest: it has 3 Al at 2.63 Å, where Sb had 4 Al at 2.58 Å (of which 1 Al is now 3.42 Å away), and one Al atom has moved 1.0 Å away from the defect's site.", "In DD-RSH-CAM some of the charge is in a band at a charge of 0, so that state is left out.", "The defect's own relaxation in DD-RSH-CAM gained 0.00 eV at +1 and 0.02 eV at −1.", "These further numbers aren't settled. A state at a charge of 0 isn't counted, since some of the charge is in a band. If it is counted, then by DD-RSH-CAM's own states, at +1, 0 and −1, (+1/0) lies 0.01 eV inside the conduction band. The energy of so spread an electron depends on the cell. At its one k-point, the perfect crystal's lowest empty level lies 0.48 eV above the conduction-band bottom, and the electron gains up to 0.19 eV by exchange with itself.", "A shallow level's depth isn't the hybrid's own, since the model takes the mass and permittivity that the study in r²SCAN used."]}, "run_times": ["HSE06 single point, with a search for lower states, in our DFT code (64 atoms): 121 s on 8 vCPUs (AMD EPYC).", "HSE06 relaxation, with a search for lower states, in our DFT code, 4 runs (64 atoms): 130 to 540 s each on 8 vCPUs (AMD EPYC, Intel Xeon).", "HSE06 band edges of the host in our DFT code (16 atoms): 17 s on 16 vCPUs (AMD EPYC).", "HSE06 relaxation of the host's own cell in our DFT code (16 atoms): 30 s on 8 vCPUs (AMD EPYC).", "HSE06 band edges of the host in our DFT code (16 atoms): 30 s on 8 vCPUs (AMD EPYC).", "DD-RSH-CAM single point, with a search for lower states, in our DFT code (64 atoms): 166 s on 8 vCPUs (AMD EPYC).", "DD-RSH-CAM relaxation, with a search for lower states, in our DFT code, 4 runs (64 atoms): 114 to 416 s each on 8 vCPUs (AMD EPYC, Intel Xeon).", "DD-RSH-CAM band edges of the host in our DFT code (16 atoms): 21 s on 16 vCPUs (AMD EPYC).", "DD-RSH-CAM relaxation of the host's own cell in our DFT code (16 atoms): 45 s on 8 vCPUs (AMD EPYC).", "HSE06 single point of a reference in our DFT code, 2 runs (2 to 3 atoms): 18 to 22 s each on 8 vCPUs (AMD EPYC).", "r²SCAN single point, with a search for lower states, in our DFT code, 2 runs (64 atoms): 48 to 60 s each on 8 vCPUs (Intel Xeon).", "r²SCAN single point of a reference in our DFT code, 2 runs (2 to 3 atoms): 5 to 6 s each on 8 vCPUs (AMD EPYC)."]}